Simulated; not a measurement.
{"formula": "Ti2CoCu", "space_group": "P4/mmm", "property": "orbital make-up of the electronic states", "method": {"name": "r²SCAN, with Löwdin's projections of the states", "program": "our DFT code", "known_error": "In our tests on 61 crystals, our DFT code and VASP agreed within 0.05 eV on a centre and 1 point on a share nine times in ten, but another choice of orbitals often changes a share by 10 to 60% of itself, and typically moves a centre by 0.1 eV, or by 0.3 for an early metal's d and 0.7 for a metal's p."}, "notes": ["Our DFT code projects the states on free atoms' orbitals, made orthogonal by Löwdin's method, and our own script averages over energy, so counts and shares are approximate.", "A shell's centre is the mean energy of the middle 80% of its filled states, over all its element's atoms, and its marks are the means around their 10% and 90% points. Its count includes its share of the bonds, so a formally empty shell has one too.", "Energies are from the Fermi level, and states are counted down to −12 eV, or −17 for Ti 3d. A shell may have gaps between its marks, so its centre is a mean and needn't be a level. Weight in a distant band can pull a mark far out, and the centre too.", "Densities of states are of both spins, and are converged to about 5%, except beside narrow peaks and in dips. Those at the Fermi level are averaged over about 0.1 eV, so beside a steep edge they take in its tail.", "The rest of the states lies in shells that aren't named, such as most elements' outer s, or in no orbital, as between the atoms. Most metals' empty p shells aren't projected on, so their neighbours' counts and shares take in part of that weight.", "The remaining notes are on the crystal's structure and ground state.", "r²SCAN puts the magnetic metals Cr, Fe and Co too low in energy beside many of their compounds, so one that has been made can seem unstable, most of all where that element is among its competing phases.", "r²SCAN can give a metal moments that are too large, or that the real one lacks, and can choose the wrong order."], "values": {"filled_shells": {"Ti 3d": {"electrons_per_atom": 3.0, "centre_eV": -2.04, "lower_mark_eV": -4.3, "upper_mark_eV": -0.3}, "Co 3d": {"electrons_per_atom": 7.7, "centre_eV": -2.78, "lower_mark_eV": -4.1, "upper_mark_eV": -1.6}, "Cu 3d": {"electrons_per_atom": 9.6, "centre_eV": -3.54, "lower_mark_eV": -4.3, "upper_mark_eV": -2.5}}, "states_at_the_fermi_level_per_eV_per_atom": 0.51, "mean_states_per_eV_per_atom_in_ranges_from_the_fermi_level": {"−1.5 to 0 eV": 0.67, "−0.3 to 0 eV": 0.78, "0 to 0.3 eV": 0.59, "0 to 1.5 eV": 1.23}, "shares_at_the_fermi_level_percent": {"Ti 3d": 68, "Co 3d": 8, "Cu 3d": 6, "the rest": 18}, "states_at_the_fermi_level_per_eV_per_atom_of_its_element": {"Ti 3d": 0.69, "Co 3d": 0.16, "Cu 3d": 0.12}}, "structure": {"cell": {"a": 3.028, "c": 6.061}, "sites": [["Ti", "2g", 0, 0, 0.2436], ["Co", "1c", 0.5, 0.5, 0], ["Cu", "1d", 0.5, 0.5, 0.5]], "relaxed_in": "r²SCAN", "starting_structure": "a calculated one from the Alexandria database"}, "ground_state": {"method": "r²SCAN", "program": "our DFT code", "energy_above_hull_meV_per_atom": 51, "magnetic_order": "ferrimagnetic"}, "notes_on_the_results": {"notes": ["Within 1.5 eV of the Fermi level the density of states, per eV and atom and averaged over about 0.1 eV, is highest (1.95) at +1.15 eV. Within 1.5 eV of the Fermi level it is lowest (0.44) at −1.25 eV."]}, "run_times": {"this_property": ["Our DFT code, r²SCAN single point with density of states (4 atoms, 864 k-points, 5,324-point k-mesh for the density of states, spin-polarised): 55 s on 4 vCPUs (AMD EPYC)."]}}